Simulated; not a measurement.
{"formula": "Ni2GaGe", "space_group": "P2_1", "property": "orbital make-up of the electronic states", "method": {"name": "r²SCAN, with Löwdin's projections of the states", "program": "our DFT code", "known_error": "In our tests on 61 crystals, our DFT code and VASP agreed within 0.05 eV on a centre and 1 point on a share nine times in ten, but another choice of orbitals often changes a share by 10 to 60% of itself, and typically moves a centre by 0.1 eV, or by 0.3 for an early metal's d and 0.7 for a metal's p."}, "notes": ["Our DFT code projects the states on free atoms' orbitals, made orthogonal by Löwdin's method, and our own script averages over energy, so counts and shares are approximate.", "A shell's centre is the mean energy of the middle 80% of its filled states, over all its element's atoms, and its marks are the means around their 10% and 90% points. Its count includes its share of the bonds, so a formally empty shell has one too.", "Energies are from the Fermi level, and states are counted down to −12 eV, or −17 for Ga 4s, Ga 4p, Ge 4s and Ge 4p. A shell may have gaps between its marks, so its centre is a mean and needn't be a level. Weight in a distant band can pull a mark far out, and the centre too.", "Densities of states are of both spins, and are converged to about 5%, except beside narrow peaks and in dips. Those at the Fermi level are averaged over about 0.1 eV, so beside a steep edge they take in its tail.", "The rest of the states lies in shells that aren't named, such as most elements' outer s, or in no orbital, as between the atoms. Most metals' empty p shells aren't projected on, so their neighbours' counts and shares take in part of that weight."], "values": {"filled_shells": {"Ni 3d": {"electrons_per_atom": 8.9, "centre_eV": -2.51, "lower_mark_eV": -4.2, "upper_mark_eV": -1.3}, "Ga 4s": {"electrons_per_atom": 1.2, "centre_eV": -7.54, "lower_mark_eV": -11.4, "upper_mark_eV": -2.9}, "Ga 4p": {"electrons_per_atom": 2.4, "centre_eV": -5.0, "lower_mark_eV": -10.7, "upper_mark_eV": -1.6}, "Ge 4s": {"electrons_per_atom": 1.4, "centre_eV": -9.63, "lower_mark_eV": -12.6, "upper_mark_eV": -3.6}, "Ge 4p": {"electrons_per_atom": 2.9, "centre_eV": -5.03, "lower_mark_eV": -9.2, "upper_mark_eV": -1.8}}, "states_at_the_fermi_level_per_eV_per_atom": 0.42, "mean_states_per_eV_per_atom_in_ranges_from_the_fermi_level": {"−1.5 to 0 eV": 0.5, "−0.3 to 0 eV": 0.4, "0 to 0.3 eV": 0.35, "0 to 1.5 eV": 0.34}, "shares_at_the_fermi_level_percent": {"Ni 3d": 56, "Ge 4p": 17, "Ga 4p": 14, "Ge 4s": 5, "Ga 4s": 4, "the rest": 5}, "states_at_the_fermi_level_per_eV_per_atom_of_its_element": {"Ni 3d": 0.47, "Ga 4s": 0.064, "Ga 4p": 0.23, "Ge 4s": 0.084, "Ge 4p": 0.28}}, "structure": {"cell": {"a": 4.613, "b": 4.629, "c": 4.64, "beta": 91.53}, "sites": [["Ni", "2a", 0.1044, 0, 0.1481], ["Ni", "2a", 0.3879, 0.7817, 0.6359], ["Ga", "2a", 0.41, 0.2956, 0.8489], ["Ge", "2a", 0.0969, 0.4828, 0.3372]], "relaxed_in": "r²SCAN", "starting_structure": "a calculated one, made by putting other elements into a structure from the Materials Project or the Crystallography Open Database and relaxing it with the learned potential PET-OMat"}, "ground_state": {"method": "r²SCAN", "program": "our DFT code", "energy_above_hull_meV_per_atom": 61, "magnetic_order": "none"}, "notes_on_the_results": {"notes": ["Within 1.5 eV of the Fermi level the density of states, per eV and atom and averaged over about 0.1 eV, is highest (1.15) at −1.30 eV. Within 1.5 eV of the Fermi level it is lowest (0.16) at −0.75 eV."]}, "run_times": {"this_property": ["Our DFT code, r²SCAN single point with density of states (8 atoms, 8×8×8 k-mesh, 14×14×14 k-mesh for the density of states): 59 s on 16 vCPUs (AMD EPYC)."]}}